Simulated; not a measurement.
{"formula": "La3Pt4Au2", "space_group": "C2/m", "property": "optical response and colour of a metal", "method": {"name": "r²SCAN", "program": "dft", "known_error": "In our tests on 21 metals, its reflectance near 633 nm missed the measured one by 4 percentage points in the median, but by 19 to 28 in copper, TiN and AuAl₂, and in an earlier test by 38 in VN."}, "notes": ["The spectrum is that of independent particles, without local fields or spin–orbit coupling. The free electrons' damping isn't calculated, but taken as 0.1 eV. The transitions between bands are smeared by 0.1 eV, and their lifetimes, which would smooth peaks and dips, are left out.", "A reflectance is a flat surface's at normal incidence, and the colour is that of its mirror reflection in daylight. They and ε are means over polarisations. The film is free-standing and has that mean ε, and the sunlight is AM1.5G. The sphere is far smaller than the wavelength, and a value for a range is a mean over photon energy. The dip is the lowest clear local minimum from 390 to 750 nm, and its place is only rough.", "r²SCAN puts the filled d bands of Au too high, so any transitions from them begin too low, in a true metal by some tenths of an eV. r²SCAN misplaces the f levels of La, so the transitions from or to them are unreliable.", "The lowest plasmon is taken as the first energy at which ε₁ rises through zero with an ε₂ under 2, or under 5 if that zero is sharp. The strongest peak of energy loss can lie far higher. Over 8 eV ε₁ often grazes zero, so the plasmon can be many eV wide, and another zero could have counted. Its energy hasn't been tested against measurement."], "structure": {"cell": {"a": 11.794, "b": 4.245, "c": 9.26, "beta": 115.88}, "sites": [["La", "2a", 0, 0, 0], ["La", "4i", 0.3556, 0, 0.3095], ["Pt", "4i", 0.0683, 0, 0.4178], ["Pt", "4i", 0.2956, 0, 0.9494], ["Au", "4i", 0.3525, 0, 0.6943]], "relaxed_in": "r²SCAN", "starting_structure": "a calculated one from the Alexandria database"}, "values": {"unscreened_plasma_energy_of_free_electrons_eV": 3.32, "least_unscreened_plasma_energy_over_polarisations_eV": 2.55, "polarisation_of_plasmon_and_onset": "in the direction in which the crystal conducts best", "lowest_plasmon_eV": 11.37, "interband_onset_eV": null, "reflectance_percent": {"450 nm": 48, "550 nm": 48, "633 nm": 46, "650 nm": 46}, "permittivity_at_633_nm": {"ε1": 8.3, "ε2": 17}, "dip_in_reflectance": {"wavelength_nm": 740, "reflectance_percent": 44}, "interband_ε2": {"0.5 eV": 53, "0.75 eV": 30, "1 eV": 21, "1.25 eV": 17, "1.5 eV": 15, "2 eV": 17, "3 eV": 16, "5 eV": 7.4}, "colour_CIELAB": {"L*": 75, "a*": -1, "b*": 0, "C*": 1}, "sunlight_absorbed_by_an_opaque_piece_percent": 49, "daylight_through_a_10_nm_film_percent": 25, "width_of_hyperbolic_range_eV": 0.0, "absorption_of_a_small_sphere_in_water_um2_per_um3": {"400 to 700 nm": 12, "700 to 1350 nm": 6.6}, "mean_interband_ε2_from_800_to_2500_nm": 25}, "ground_state": {"method": "r²SCAN", "program": "dft", "energy_above_hull_meV_per_atom": 59, "magnetic_order": "none"}, "notes_on_the_results": {"notes": ["The free electrons' plasma energy is 3.32 eV (3.7 along b, 3.6 at 23° from c and 2.6 at 49° from a). The plasmon is given for light polarised in the direction in which the crystal conducts best. That polarisation's ε₁ first rises through zero at 1.17 eV, but with an ε₂ of 22 that is too damped to count as a plasmon. The lowest zero that is sharp, or has little loss, is the plasmon at 11.37 eV.", "Up to 8 eV, the mean ε₂ of the transitions between bands has a local peak of 18 at 2.2 eV. For light polarised in the direction in which the crystal conducts best, the ε₂ of the transitions between bands is already over 1 at 0.3 eV, the lowest energy that is looked at, so no onset is given. A clear window, in which it stays under 1 just above the plasmon, is looked for only where the plasmon lies under 5 eV.", "At 633 nm, depending on the polarisation, the reflectance runs from 42 to 50%, a contrast of 8 points.", "The absorption of a small sphere of it in water has no strong, clear peak between 0.5 and 5 eV, but rises to 71 μm² per μm³ by 5 eV. The sphere's plasmon needs ε₁ near −3.5 and a small ε₂.", "From 2.46 eV to 3.73 eV, ε₁ is negative for one polarisation and positive for another, and that is the widest of several such stretches. But to count as hyperbolic it has to be larger in size than ε₂ in both, and no such range is 0.05 eV wide. Within that stretch it comes nearest at 3.50 eV, where ε is −1.9 + 12i at 20° from a and 2.6 + 16i at 46° from c."]}, "run_times": {"this_property": ["r²SCAN single point with independent-particle optics (9 atoms, 288 k-points, 188 bands, k·p interpolation between the k-points): 6.3 min on 4 vCPUs (Intel Xeon)."]}}